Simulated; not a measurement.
{"formula": "Ag6Zn2Al", "space_group": "C2/c", "property": "plasma frequency and Fermi velocity", "method": {"name": "r²SCAN", "program": "The DFT code and BoltzTraP2 26.3.1", "known_error": "In our tests on 28 metals, its plasma frequencies missed the measured ones by 13% in the median and were mostly too high, most of all in the magnets Fe and FeSn, at 1.7 and 2.6 times the measured."}, "notes": ["BoltzTraP2 interpolated the bands from 4278 irreducible k-points. The sums over the Fermi surface are at 300 K, without spin–orbit coupling. The plasma frequency is Drude's, unscreened. All electrons are taken to have one mean free path λ, which isn't calculated. Correlations that make electrons heavier are left out."], "values": {"plasma_frequency_eV": 7.05, "rms_fermi_velocity_1e5_m_per_s": 11.6, "resistivity_times_mean_free_path_1e-16_ohm_m2": 11.9, "lowest_plasma_frequency_eV": 6.75, "highest_plasma_frequency_eV": 7.5, "resistivity_times_mean_free_path_along_best_axis_1e-16_ohm_m2": 10.5, "resistivity_times_mean_free_path_along_worst_axis_1e-16_ohm_m2": 12.8}, "structure": {"cell": {"a": 13.071, "b": 9.444, "c": 4.815, "beta": 97.39}, "sites": [["Ag", "8f", 0.0579, 0.1239, 0.0211], ["Ag", "8f", 0.1097, 0.3761, 0.3061], ["Ag", "8f", 0.2238, 0.3732, 0.8488], ["Zn", "8f", 0.1663, 0.1239, 0.5834], ["Al", "4e", 0, 0.6268, 0.25]], "relaxed_in": "r²SCAN", "starting_structure": "a calculated one from the Alexandria database"}, "ground_state": {"method": "r²SCAN", "program": "dft", "energy_above_hull_meV_per_atom": 53, "magnetic_order": "none"}, "notes_on_the_results": {"notes": ["The plasma frequency is 7.50 eV at 10° from the normal to the ab plane, 6.89 at 10° from a and 6.75 along b, with a root mean square of 7.05. On their own k-mesh, these sums have 0.23 states per eV and atom at the Fermi level.", "The resistivity times λ is 10.5 × 10⁻¹⁶ Ω m² at 4° from the normal to the ab plane, 12.6 at 4° from a and 12.8 along b, with a harmonic mean of 11.9."]}, "run_times": {"this_property": ["r²SCAN single point with band energies, 18 runs (18 atoms, 168 k-points): from 19 s (bands at 88 k-points) to 91 s (bands at 534 k-points) on 16 vCPUs, summing to 18 min.", "BoltzTraP2, band interpolation and Boltzmann transport, 4 runs (18 atoms, 8 bands): from 8 s (88 irreducible k-points) to 16 s (1,481 irreducible k-points) on 4 vCPUs (AMD EPYC), summing to 43 s.", "BoltzTraP2, band interpolation and Boltzmann transport (18 atoms, 8 bands, 4,278 irreducible k-points): 59 s on 32 vCPUs (AMD EPYC).", "Together these used 5.5 vCPU-hours."]}}